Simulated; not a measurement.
{"material": "amorphous SiO₂/largely crystalline HfO₂ with an oxide layer of 50% Mg and 50% Zr", "family": "dipole layers between amorphous silica and largely crystalline hafnia", "design": {"dopant": "Zr", "codopant": "Mg", "share": 50}, "added_cations_1e14_per_cm2": {"Mg": 3.63, "Zr": 3.63}, "method": "Learned potentials made this structure. NEP89 quenched the two films, and PET-MAD relaxed them, and then, with every mass set to 25 u, melted the middle of the stack at 5000 K, held it at 3200 K for 4.5 ps, cooled it to 1400 K in 9 ps and then to 100 K, and relaxed it. r²SCAN at 500 eV (PAW, Γ point, dipole correction) then relaxed it for up to 12 steps, towards 0.12 eV/Å. Atoms tagged 0 stayed where the potentials put them, and those tagged 2 moved as one body. The undoped stacks' and crystalline oxides' values were calculated beforehand in the DFT code, with the same PAW files. A threshold shift is the vacuum step of a blank, which is the same stack with a layer of HfO₂, less this stack's.", "check_against_measurements": "This method missed its check: for six elements, differences between mean shifts were 0.32 V off, where 0.25 was allowed and predicting no change gives 0.44. That supports a large change's direction, and not its size. The other quantities are unchecked. No measured shift was compared for Zr.", "limits": "There is no silicon channel, gate metal or fixed charge, and the layer was put at the interface by hand. The potentials have no explicit long-range electrostatics. PET-MAD's energies favour large dipoles more than r²SCAN's do, so it probably exaggerates differences between layers. The slab's free faces can set its gap. The melt's height is fixed by an assumed volume for each oxide, which the added thickness mostly repeats.", "note": "This is one small glass. Its step scatters from glass to glass by 0.6 to 1.2 V, depending on the layer, so only the mean of many is a prediction. A state's shares are as the DFT code divides it among the atoms, and another division would give other shares.", "zero_of_the_shifts": "The blank only adds HfO₂ to HfO₂, which should shift nothing, yet its vacuum step lies 0.26 ± 0.05 V from that of the stack with no layer, for an unknown cause. So the zero of these shifts is unsure by about that much, and those from the blank were mostly more negative than the measured ones. This layer's mean shift is negative from the blank and positive from the stack with no layer, so the calculation doesn't show which way it moves a threshold.", "threshold_shift_of_all_cells_V": {"mean": -0.186, "standard_error": 0.068, "cells": 127, "mean_from_the_stack_with_no_layer": 0.075}, "r2SCAN": {"vacuum_step_hafnia_less_silica_eV": -1.718, "slab_gap_eV": 4.02, "highest_filled_state_shares": {"O": 0.94, "Si": 0.02, "Hf": 0.01, "Zr": 0.02, "Mg": 0.01}, "lowest_empty_state_shares": {"O": 0.41, "Si": 0.0, "Hf": 0.58, "Zr": 0.01, "Mg": 0.0}, "threshold_shift_V": 0.72, "largest_force_left_eV_per_angstrom": 0.446, "dopants": {"Mg": {"effective_coordination_number": 4.25, "oxygen_bond_angstrom": 1.986, "share_of_its_oxygens_on_Si": 0.23, "share_of_its_oxygens_on_Hf": 0.54}, "Zr": {"effective_coordination_number": 4.98, "oxygen_bond_angstrom": 2.061, "share_of_its_oxygens_on_Si": 0.43, "share_of_its_oxygens_on_Hf": 0.52}}, "Si_O_Si_bridges": 43, "oxygens_on_one_Si": 10, "O_O_bonds": 0}, "structure_from_the_learned_potentials": {"cell_angstrom": [10.5, 10.5, 29.0], "elements": "O O Si Si Si Si O Si O O O Si O O O O O O O O Si Si Si Si O O O O O O O Si O O O O O O Si O Si O O O Si Si Si Si O O Si Si Si O O O Si O O O O O O Si Si Si O O O O O O Hf O O O Hf O Hf O O Hf Hf O Hf O O O O Hf O Hf Hf O O O O O O O O O O O O O O O O Hf O O Hf Hf O Hf O O O O Hf Hf Hf O Hf Hf Hf Hf O O O O O O Hf O O O O Hf Hf O O Hf O O Zr O Mg O O Mg Mg Zr O O Zr Mg O O O Zr O O", "tags": "01000011111001110101001001000010001001101101101111101111101100010011000011211122222122212221112211222121211111121222211212121221121122211211212111111111111111111111", "positions_angstrom": [[1.488, 1.186, 7.131], [3.396, 1.409, 10.041], [5.208, 3.607, 6.476], [2.001, 6.512, 8.696], [0.108, 1.765, 7.826], [2.524, 10.424, 6.905], [8.989, 2.903, 11.237], [9.802, 1.194, 13.698], [3.456, 3.741, 11.327], [3.176, 1.502, 12.699], [8.137, 1.104, 14.069], [10.142, 4.735, 8.126], [2.964, 9.984, 8.424], [10.114, 8.983, 10.209], [6.181, 1.289, 12.214], [0.057, 10.492, 14.483], [0.076, 7.246, 5.332], [1.057, 8.48, 12.42], [6.92, 10.474, 6.344], [8.786, 7.588, 13.04], [5.449, 0.636, 6.678], [6.545, 5.991, 6.617], [4.118, 5.151, 11.78], [3.738, 6.014, 6.34], [5.057, 3.62, 8.092], [6.74, 3.753, 9.984], [7.717, 6.801, 5.861], [5.443, 2.107, 5.999], [2.614, 6.814, 5.508], [1.752, 9.341, 5.974], [1.932, 7.387, 10.062], [5.653, 4.68, 9.155], [9.348, 0.839, 7.317], [1.266, 7.563, 7.7], [7.914, 7.613, 10.51], [9.539, 5.99, 7.305], [3.376, 6.123, 7.925], [5.0, 9.949, 10.546], [8.188, 4.133, 10.558], [9.103, 8.836, 6.447], [6.769, 1.951, 13.56], [10.466, 1.562, 9.426], [10.342, 3.314, 7.345], [10.03, 0.89, 12.137], [6.138, 4.802, 14.257], [9.23, 7.217, 6.261], [2.848, 2.28, 11.313], [8.701, 6.756, 11.655], [4.865, 5.475, 10.326], [9.105, 4.535, 9.313], [10.312, 2.002, 10.972], [4.172, 0.146, 9.303], [6.224, 10.211, 11.617], [8.027, 5.292, 11.685], [10.24, 6.559, 11.158], [1.077, 7.403, 14.841], [0.657, 7.896, 10.962], [7.96, 9.428, 8.541], [1.255, 2.598, 11.296], [7.708, 10.152, 10.961], [6.523, 4.466, 6.049], [3.907, 4.44, 5.912], [3.986, 0.092, 6.158], [8.476, 9.059, 10.028], [1.427, 7.761, 6.084], [8.323, 10.082, 7.115], [5.557, 4.411, 15.765], [3.226, 6.343, 12.267], [5.176, 6.732, 6.15], [1.083, 5.178, 8.736], [6.45, 5.825, 8.268], [5.37, 0.556, 8.297], [7.549, 6.559, 19.54], [0.8, 8.215, 17.794], [7.523, 4.155, 21.846], [9.128, 2.7, 19.457], [0.588, 1.667, 16.158], [9.321, 5.568, 20.08], [7.524, 7.936, 23.225], [0.528, 6.69, 21.643], [4.024, 4.161, 21.855], [5.774, 5.272, 22.129], [4.022, 7.939, 23.231], [9.348, 0.223, 19.929], [5.774, 0.028, 22.137], [0.524, 4.16, 21.855], [9.273, 1.39, 23.618], [3.932, 3.037, 17.957], [2.273, 1.395, 23.625], [4.023, 2.691, 23.249], [5.774, 1.392, 23.615], [0.424, 1.654, 19.535], [7.519, 1.452, 19.471], [7.112, 3.505, 13.802], [2.274, 9.087, 23.662], [2.274, 3.84, 23.668], [4.071, 7.058, 14.935], [9.135, 8.685, 16.015], [9.27, 3.836, 23.667], [0.526, 9.414, 21.845], [4.016, 1.442, 21.662], [5.858, 2.758, 19.655], [2.272, 6.645, 23.608], [9.077, 7.929, 19.087], [7.522, 1.438, 21.66], [5.998, 7.905, 19.322], [0.755, 0.282, 17.925], [6.9, 2.211, 17.439], [7.504, 10.255, 18.08], [7.302, 0.741, 16.188], [7.587, 5.144, 18.081], [4.012, 6.69, 21.645], [2.33, 9.459, 18.499], [0.526, 7.937, 23.23], [5.776, 9.083, 23.657], [2.274, 0.033, 22.143], [7.524, 9.41, 21.839], [2.25, 0.268, 20.045], [2.438, 1.232, 15.722], [4.022, 9.414, 21.845], [2.265, 4.255, 18.206], [0.523, 2.69, 23.25], [4.056, 6.816, 19.502], [9.275, 6.64, 23.597], [0.448, 6.942, 19.539], [9.274, 5.271, 22.129], [2.273, 5.277, 22.134], [3.981, 1.727, 19.537], [4.187, 5.53, 17.943], [5.777, 3.837, 23.668], [5.738, 5.472, 19.982], [2.335, 5.522, 19.884], [5.772, 6.643, 23.596], [0.525, 1.442, 21.662], [7.524, 2.688, 23.246], [2.253, 8.027, 19.894], [6.031, 9.515, 16.143], [9.272, 9.081, 23.655], [2.159, 2.757, 19.739], [9.53, 9.474, 17.755], [9.275, 0.027, 22.138], [0.575, 2.96, 17.713], [7.522, 6.684, 21.641], [5.535, 9.495, 18.206], [2.158, 4.924, 16.333], [10.344, 2.494, 14.48], [3.772, 0.752, 14.374], [0.414, 5.582, 18.09], [3.916, 5.475, 15.92], [3.895, 8.241, 17.968], [5.734, 0.212, 19.945], [9.418, 4.328, 18.443], [2.635, 7.643, 13.544], [5.783, 4.069, 18.023], [6.124, 9.194, 12.865], [9.231, 0.864, 16.632], [10.149, 8.483, 14.174], [1.044, 6.521, 16.49], [5.78, 1.437, 14.789], [5.044, 4.686, 13.067], [3.943, 0.275, 18.083], [5.6, 8.132, 14.511], [3.755, 9.375, 14.108], [6.643, 6.342, 14.353]]}, "structure_after_r2SCAN": {"cell_angstrom": [10.5, 10.5, 29.0], "elements": "O O Si Si Si Si O Si O O O Si O O O O O O O O Si Si Si Si O O O O O O O Si O O O O O O Si O Si O O O Si Si Si Si O O Si Si Si O O O Si O O O O O O Si Si Si O O O O O O Hf O O O Hf O Hf O O Hf Hf O Hf O O O O Hf O Hf Hf O O O O O O O O O O O O O O O O Hf O O Hf Hf O Hf O O O O Hf Hf Hf O Hf Hf Hf Hf O O O O O O Hf O O O O Hf Hf O O Hf O O Zr O Mg O O Mg Mg Zr O O Zr Mg O O O Zr O O", "tags": "01000011111001110101001001000010001001101101101111101111101100010011000011211122222122212221112211222121211111121222211212121221121122211211212111111111111111111111", "positions_angstrom": [[1.488, 1.186, 7.131], [3.457, 1.432, 10.071], [5.208, 3.607, 6.476], [2.001, 6.512, 8.696], [0.108, 1.765, 7.826], [2.524, 10.424, 6.905], [8.978, 2.707, 11.163], [9.772, 0.751, 13.543], [3.199, 3.812, 11.365], [3.307, 1.412, 12.696], [8.137, 0.574, 13.91], [10.142, 4.735, 8.126], [2.964, 9.984, 8.424], [10.073, 8.807, 10.183], [6.168, 1.032, 12.122], [-0.001, 10.013, 14.317], [0.076, 7.246, 5.332], [0.951, 8.193, 12.439], [6.92, 10.474, 6.344], [8.554, 7.391, 12.853], [5.449, 0.636, 6.678], [6.545, 5.991, 6.617], [4.239, 4.987, 11.815], [3.738, 6.014, 6.34], [5.057, 3.62, 8.092], [6.722, 3.657, 9.91], [7.717, 6.801, 5.861], [5.443, 2.107, 5.999], [2.614, 6.814, 5.508], [1.752, 9.341, 5.974], [1.939, 7.285, 10.121], [5.653, 4.68, 9.155], [9.348, 0.839, 7.317], [1.266, 7.563, 7.7], [7.912, 7.355, 10.271], [9.539, 5.99, 7.305], [3.376, 6.123, 7.925], [4.935, 9.793, 10.467], [8.179, 3.942, 10.497], [9.103, 8.836, 6.447], [6.787, 1.504, 13.524], [10.555, 1.502, 9.405], [10.342, 3.314, 7.345], [10.002, 0.595, 11.971], [6.157, 4.279, 14.159], [9.23, 7.217, 6.261], [2.854, 2.233, 11.37], [8.624, 6.536, 11.487], [4.875, 5.384, 10.355], [9.107, 4.465, 9.305], [10.323, 1.828, 10.955], [4.172, 0.146, 9.303], [6.128, 9.949, 11.577], [7.993, 5.073, 11.648], [10.195, 6.368, 11.089], [0.758, 6.748, 14.656], [0.588, 7.728, 10.942], [7.96, 9.428, 8.541], [1.235, 2.38, 11.43], [7.642, 9.812, 11.012], [6.523, 4.466, 6.049], [3.907, 4.44, 5.912], [3.986, 0.092, 6.158], [8.436, 8.869, 9.968], [1.427, 7.761, 6.084], [8.323, 10.082, 7.115], [5.522, 3.792, 15.594], [3.818, 6.385, 12.502], [5.176, 6.732, 6.15], [1.083, 5.178, 8.736], [6.45, 5.825, 8.268], [5.37, 0.556, 8.297], [7.517, 5.659, 19.244], [0.67, 7.428, 17.526], [7.494, 3.2, 21.546], [9.099, 1.805, 19.271], [0.547, 0.962, 15.964], [9.3, 4.664, 19.786], [7.495, 6.981, 22.925], [0.499, 5.734, 21.343], [3.994, 3.206, 21.555], [5.745, 4.317, 21.829], [3.993, 6.984, 22.931], [9.386, -0.721, 19.581], [5.745, -0.928, 21.838], [0.494, 3.205, 21.555], [9.244, 0.435, 23.318], [3.936, 2.161, 17.698], [2.243, 0.44, 23.325], [3.994, 1.736, 22.949], [5.745, 0.437, 23.315], [0.422, 0.797, 19.268], [7.457, 0.614, 19.167], [7.206, 3.042, 13.763], [2.245, 8.132, 23.362], [2.244, 2.884, 23.368], [3.75, 6.627, 15.114], [8.814, 8.386, 15.768], [9.241, 2.88, 23.367], [0.497, 8.459, 21.545], [3.987, 0.487, 21.362], [5.822, 1.867, 19.436], [2.243, 5.69, 23.308], [9.006, 7.048, 18.806], [7.493, 0.482, 21.36], [5.978, 6.988, 18.993], [0.792, -0.516, 17.611], [6.836, 1.334, 17.222], [7.442, 9.395, 17.854], [7.358, -0.163, 15.935], [7.574, 4.241, 17.801], [3.982, 5.735, 21.345], [2.283, 8.569, 18.206], [0.496, 6.982, 22.93], [5.746, 8.128, 23.357], [2.244, -0.922, 21.843], [7.494, 8.455, 21.539], [2.215, -0.658, 19.761], [2.442, 0.74, 15.537], [3.993, 8.459, 21.545], [2.281, 3.388, 17.935], [0.494, 1.735, 22.95], [4.02, 5.938, 19.239], [9.246, 5.685, 23.297], [0.376, 6.068, 19.235], [9.244, 4.316, 21.829], [2.244, 4.322, 21.834], [3.971, 0.815, 19.248], [4.124, 4.66, 17.717], [5.748, 2.882, 23.368], [5.716, 4.548, 19.686], [2.3, 4.598, 19.619], [5.743, 5.688, 23.296], [0.496, 0.487, 21.362], [7.494, 1.733, 22.946], [2.179, 7.108, 19.587], [5.912, 8.752, 15.856], [9.243, 8.125, 23.355], [2.167, 1.852, 19.463], [9.49, 8.752, 17.651], [9.246, -0.928, 21.838], [0.526, 2.19, 17.559], [7.493, 5.729, 21.341], [5.488, 8.618, 17.911], [2.166, 4.064, 16.038], [10.3, 1.999, 14.398], [3.8, 0.296, 14.238], [0.387, 4.756, 17.774], [3.879, 4.847, 15.75], [3.86, 7.37, 17.758], [5.669, -0.695, 19.658], [9.4, 3.426, 18.179], [2.407, 7.286, 13.583], [5.756, 3.199, 17.79], [5.894, 8.964, 12.818], [9.192, 0.262, 16.626], [9.948, 8.025, 14.085], [0.989, 5.599, 16.126], [5.829, 0.873, 14.705], [5.122, 4.134, 12.913], [3.892, -0.601, 17.774], [5.236, 7.526, 14.206], [3.497, 8.924, 13.991], [6.478, 5.864, 14.268]]}, "run_times": ["melt and quench of 2 cells with the learned potential PET-MAD, 64 runs (164 atoms): 2,145 to 4,724 s each on 4 vCPUs (AMD EPYC, Intel Xeon).", "r²SCAN relaxation, 127 runs (164 atoms): 98 to 1,416 s each on 16 vCPUs (AMD EPYC, Intel Xeon).", "HSE06 single point, 4 runs (164 atoms): 370 to 740 s each on 16 vCPUs (AMD EPYC, Intel Xeon)."]}